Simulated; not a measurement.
{"material": "amorphous Ca₇₀Zr₂₀Mg₅P₅", "nominal_atomic_percent": {"Ca": 70.0, "Mg": 5.0, "P": 5.0, "Zr": 20.0}, "how_its_cells_were_made": "The learned potential PET-MAD-S 1.6 cooled 6 melts of about 100 atoms (starting temperature 1900 to 2000 K) at 21 to 22 K/ps, with its pressure corrected to DFT's, to 45% of their starting temperature, and then to 300 K in a few ps. VASP, in r²SCAN at one k-point, without spin, then relaxed each glass's atoms and volume at 0 K. So fast a quench leaves more disorder than a real glass has, and the composition may really crystallise or unmix.", "caution": "Some of these results are doubtful; see the notes after them.", "cell": "Number 6 of 6. One cell's values scatter about the glass's.", "atoms_in_the_cell": {"Ca": 71, "Mg": 5, "P": 6, "Zr": 20}, "structure": {"method": "A learned potential's quench, relaxed in r²SCAN by VASP.", "cubic_cell_side_angstrom": 15.422, "positions_angstrom": {"Ca": [[2.56, 0.94, 7.76], [12.01, 9.49, 3.25], [10.43, 5.92, 2.93], [6.67, 7.91, 14.94], [7.03, 2.18, 15.26], [13.72, 6.71, 8.78], [11.01, 10.88, 8.47], [0.89, 13.1, 7.27], [2.15, 7.24, 6.6], [9.33, 7.49, 10.83], [4.39, 4.05, 6.28], [0.82, 9.05, 2.48], [12.17, 10.08, 11.83], [10.78, 13.35, 1.93], [11.05, 0.45, 5.1], [8.15, 9.1, 2.62], [5.47, 1.8, 3.42], [13.8, 11.63, 0.58], [9.62, 5.12, 14.53], [12.28, 0.93, 11.55], [4.57, 8.22, 2.73], [11.86, 3.89, 6.7], [2.59, 5.0, 2.86], [8.16, 11.53, 0.06], [9.9, 0.05, 14.3], [13.48, 3.43, 3.3], [12.53, 12.66, 5.19], [0.66, 12.87, 3.47], [14.7, 9.85, 6.43], [10.02, 13.53, 11.2], [6.7, 6.99, 5.56], [3.76, 10.46, 5.54], [13.57, 0.09, 2.24], [12.55, 2.94, 14.79], [15.14, 11.13, 10.14], [1.37, 7.26, 10.84], [8.1, 1.69, 11.35], [0.08, 9.41, 13.73], [8.9, 11.07, 5.51], [14.49, 2.36, 9.21], [4.78, 8.74, 12.05], [6.66, 5.09, 2.05], [7.95, 14.28, 4.98], [12.74, 13.98, 8.52], [8.43, 3.32, 5.17], [8.07, 10.72, 12.0], [6.56, 5.0, 12.41], [13.97, 6.7, 4.76], [4.13, 14.1, 4.88], [4.57, 13.04, 8.09], [10.76, 8.74, 15.0], [2.24, 6.55, 14.57], [4.81, 6.38, 9.23], [0.09, 4.06, 12.24], [6.79, 9.63, 8.35], [0.54, 3.98, 6.18], [13.01, 6.57, 12.68], [1.74, 1.28, 3.55], [7.99, 4.57, 8.58], [9.96, 2.09, 2.05], [0.72, 3.2, 0.38], [10.0, 0.89, 8.33], [14.52, 0.6, 5.95], [10.37, 7.55, 6.63], [7.81, 13.13, 8.51], [3.01, 10.13, 9.26], [11.11, 4.17, 10.68], [6.31, 1.18, 7.5], [15.33, 0.78, 13.32], [7.23, 14.51, 1.5], [13.8, 6.51, 0.85]], "Mg": [[3.45, 9.53, 15.14], [11.09, 12.24, 14.05], [2.09, 4.2, 9.22], [0.93, 14.98, 0.62], [13.02, 14.52, 14.61]], "P": [[10.23, 13.49, 6.89], [2.48, 2.09, 13.59], [5.27, 15.03, 14.87], [6.21, 12.13, 5.97], [8.49, 12.15, 2.89], [5.73, 10.22, 1.04]], "Zr": [[3.38, 11.27, 2.2], [5.07, 12.39, 11.54], [5.98, 11.8, 3.2], [3.59, 1.34, 0.48], [6.78, 14.21, 12.99], [4.84, 2.94, 10.05], [4.96, 12.27, 14.82], [3.06, 14.53, 13.39], [13.23, 13.29, 11.82], [5.1, 15.3, 10.6], [0.2, 12.86, 13.06], [2.7, 11.44, 12.68], [15.4, 14.67, 10.47], [3.37, 4.2, 12.05], [5.0, 1.64, 12.95], [4.07, 3.88, 14.88], [3.87, 14.11, 1.57], [2.36, 1.34, 11.04], [2.46, 13.59, 10.52], [1.93, 12.22, 0.01]]}}, "density": {"method": "The volume that VASP's r²SCAN gave after the learned potential's quench.", "known_error": "Against 31 measured amorphous metals it was 3% high on average, and its root-mean-square error in a change was 9%.", "g_per_cm3": 2.25}, "resistivity": {"method": "Calculated by the Kubo–Greenwood formula, in r²SCAN without spin, by our plane-wave PAW DFT code, at 500 eV on a shifted 3×3×3 mesh. The formula's delta function is broadened to a half-width of 0.1 eV at 1/e of its height. The conductivity is averaged over the axes. The structure is VASP's relaxed one, with no thermal motion, so the temperature enters only by the Fermi function. Spin–orbit coupling, localisation beyond the cell, and a real sample's impurities, voids and surfaces are left out.", "known_error": "It narrowly missed our bar on 93 measured amorphous metals with under 40% of Mn, Fe and Co. It was about 10% low on average, and the root-mean-square error of the logarithm was 26% (32% among films), against 53% for one constant. By a split made afterwards, the 71 that are based on transition metals give 21% against 28%, with 83% of clearly different pairs in the right order, where our bar is 85%. All ten that measure over 300 µΩ cm came out at 0.4 to 0.7 of that. Only one of the 93 held nitrogen, and none was a boride or phosphide of an early transition metal.", "at_300_k_microohm_cm": 131.0, "at_other_broadenings_microohm_cm": {"0.05 eV": 128.0, "0.2 eV": 135.0, "0.4 eV": 168.0}, "notes_on_the_results": {"cautions": ["Among the checked alloys that were calculated at 100 to 200 µΩ cm, one constant did as well as this method (22%), so a small difference from another such alloy may not be real."]}}, "density_of_states": {"method": "Our sums over the same levels, in r²SCAN without spin, by our plane-wave PAW DFT code, each broadened by exp(−x²/s²) with s = 0.15 eV, and counting both spins.", "known_error": "It wasn't checked against measurements. A measured Sommerfeld coefficient is larger than the bare one, by the electrons' coupling to vibrations and spins.", "at_the_fermi_level_per_ev_and_atom": 1.1}, "notes_on_the_results": {"caution": ["Some or all of this alloy's cells have partly unmixed, into domains about as wide as a cell. So the values can depend on the cell's size, and needn't be a uniform glass's."]}, "run_times": ["r²SCAN ground state and Kubo–Greenwood sums in our DFT code (102 atoms): 699 s on 16 vCPUs (AMD EPYC)."]}